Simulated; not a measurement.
{"formula": "La4Y3ScSe8", "space_group": "R-3m", "property": "plasma frequency and Fermi velocity", "method": {"name": "r²SCAN+rVV10", "program": "The DFT code and BoltzTraP2 26.3.1", "known_error": "In our tests on 28 metals, its plasma frequencies missed the measured ones by 13% in the median and were mostly too high, most of all in the magnets Fe and FeSn, at 1.7 and 2.6 times the measured."}, "notes": ["BoltzTraP2 interpolated the bands from 8672 irreducible k-points. The sums over the Fermi surface are at 300 K, without spin–orbit coupling. The plasma frequency is Drude's, unscreened. All electrons are taken to have one mean free path λ, which isn't calculated. Correlations that make electrons heavier are left out."], "values": {"plasma_frequency_eV": 4.91, "rms_fermi_velocity_1e5_m_per_s": 6.73, "resistivity_times_mean_free_path_1e-16_ohm_m2": 14.6, "lowest_plasma_frequency_eV": 4.81, "highest_plasma_frequency_eV": 5.1, "resistivity_times_mean_free_path_along_best_axis_1e-16_ohm_m2": 13.4, "resistivity_times_mean_free_path_along_worst_axis_1e-16_ohm_m2": 15.3}, "structure": {"cell": {"a": 8.214, "c": 20.808}, "sites": [["La", "3a", 0, 0, 0], ["La", "9e", 0.5, 0, 0], ["Y", "9d", 0.5, 0, 0.5], ["Sc", "3b", 0, 0, 0.5], ["Se", "6c", 0, 0, 0.2433], ["Se", "18h", 0.1629, 0.8371, 0.575]], "relaxed_in": "r²SCAN+rVV10", "starting_structure": "a calculated one from the Alexandria database"}, "ground_state": {"method": "r²SCAN+rVV10", "program": "dft", "energy_above_hull_meV_per_atom": 15, "magnetic_order": "none"}, "notes_on_the_results": {"notes": ["The plasma frequency is 4.81 eV in the ab plane and 5.10 along c, with a root mean square of 4.91. On their own k-mesh, these sums have 0.52 states per eV and atom at the Fermi level.", "The resistivity times λ is 15.3 × 10⁻¹⁶ Ω m² in the ab plane and 13.4 along c, with a harmonic mean of 14.6."]}, "run_times": {"this_property": ["r²SCAN+rVV10 single point with band energies, 21 runs (16 atoms, 5×5×5 k-mesh): from 13 s (bands at 32 k-points) to 2.9 min (bands at 1,003 k-points) on 16 vCPUs, summing to 27 min.", "BoltzTraP2, band interpolation and Boltzmann transport, 6 runs (16 atoms): from 4 s (9 bands, 32 irreducible k-points) to 84 s (10 bands, 3,009 irreducible k-points) on 4 vCPUs (AMD EPYC), summing to 1.9 min.", "BoltzTraP2, band interpolation and Boltzmann transport (16 atoms, 10 bands, 8,672 irreducible k-points): 7.5 min on 32 vCPUs (AMD EPYC).", "Together these used 11 vCPU-hours."]}}